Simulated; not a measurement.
{"formula": "LuVO4", "space_group": "I4_1/a", "property": "lattice thermal conductivity", "of": {"temperature_K": 600}, "method": {"name": "the phonons' Boltzmann equation with three-phonon, four-phonon and isotope scattering, and wave-like tunnelling between branches, on forces from r²SCAN", "program": "The DFT code, phono3py 4.13 and FourPhonon 1.3, with our own scripts for the force constants", "known_error": "In our test of r²SCAN near 300 K on 44 crystals that are bonded in three dimensions, it lay typically 13% above single crystals' measured values and 50% above polycrystals', and one in ten was off by a factor of 2."}, "notes": ["The crystal is taken as perfectly ordered, and any mixing of its elements on one kind of site, as in a solid solution, would usually lower the conductivity, and greatly if their masses differ widely.", "The conductivity is a mean over directions, for the perfect lattice as it is at 0 K, whether or not that survives to this temperature.", "The force constants were fitted to the forces in 118 randomly displaced supercells, with Born charges found by perturbation theory with r²SCAN.", "The strongest bonds set the cubic forces' share, which says little of a loosely held atom.", "The carriers' medians are weighted by the heat that each mode carries, and that of the free path needn't be the product of the other two. These medians follow whichever modes still carry the heat, so more scattering can raise them.", "Branches are counted from the lowest at each wavevector.", "The phonons' mesh has 810 wavevectors, and a listed mode's share of the heat is that of all its equivalent wavevectors together. The modes nearest Γ also stand for the longer waves that the mesh misses, so their shares, and those of the lowest frequencies, depend on the mesh.", "Tunnelling between branches is in the conductivity, and is left out of the shares of the heat and of the medians.", "The grains' walls are taken to scatter every phonon. The values by axis within one grain have the bulk crystal's tunnelling.", "Wavevectors q are in the reciprocal axes of the conventional cell.", "The remaining notes are on the crystal's structure and ground state.", "A real form can lie above another if it is made at high pressure or temperature. DFT can also misrank two forms, as r²SCAN puts rutile above anatase, and hcp Co above bcc.", "In our tests on thirteen oxides of pentavalent V, the gap in r²SCAN was from 13% narrower than the measured one to 30% wider, and more often wider."], "values": {"conductivity_W_per_m_K": 3.3, "conductivity_by_axis_W_per_m_K": {"a": 3.5, "b": 3.5, "c": 3.0}, "isotopically_pure_conductivity_W_per_m_K": 3.3, "conductivity_in_100_nm_grains_W_per_m_K": 2.8, "conductivity_by_axis_within_one_100_nm_grain_W_per_m_K": {"a": 2.9, "b": 2.9, "c": 2.5}, "frequency_below_which_heat_is_carried_in_100_nm_grains_cm-1": {"50%": 78, "90%": 373}, "percent_of_heat_by_the_lowest_three_branches_in_100_nm_grains": 64, "lattice_thermal_diffusivity_mm2_per_s": 1.0, "isochoric_heat_capacity_MJ_per_m3_K": 3.34, "heat_carriers": {"median_free_path_nm": 14, "median_speed_km_per_s": 2.9, "median_lifetime_ps": 3.6, "percent_of_heat_capacity_that_carries_half_the_heat": 0.86}, "frequency_below_which_heat_is_carried_cm-1": {"50%": 64, "90%": 316}, "percent_of_heat_by_frequency_cm-1": {"0 to 50": 36, "50 to 100": 33, "100 to 150": 8, "150 to 200": 4, "200 to 250": 4, "250 to 300": 4, "300 to 350": 2, "350 to 400": 2, "400 to 450": 2, "450 to 500": 1, "over 500": 4}, "percent_of_heat_by_branch": {"1": 23, "2": 26, "3": 22, "4": 2, "5": 2, "6": 2, "7 to 36": 22}, "modes_that_carry_the_most_heat": [{"branch": 3, "at": "q = (1/9, 0, 0)", "equivalent_wavevectors": 4, "frequency_cm-1": 47, "speed_km_per_s": 6.2, "lifetime_ps": 14, "percent_of_heat": 6.1}, {"branch": 2, "at": "q = (1/9, 0, 0)", "equivalent_wavevectors": 4, "frequency_cm-1": 23, "speed_km_per_s": 4.0, "lifetime_ps": 23, "percent_of_heat": 4.1}, {"branch": 3, "at": "q = (1/9, 0, 1/5)", "equivalent_wavevectors": 8, "frequency_cm-1": 56, "speed_km_per_s": 5.6, "lifetime_ps": 6.0, "percent_of_heat": 3.3}, {"branch": 2, "at": "q = (1/9, 1/9, 0)", "equivalent_wavevectors": 4, "frequency_cm-1": 32, "speed_km_per_s": 3.8, "lifetime_ps": 23, "percent_of_heat": 3.0}, {"branch": 2, "at": "q = (1/9, 0, 1/5)", "equivalent_wavevectors": 8, "frequency_cm-1": 32, "speed_km_per_s": 3.3, "lifetime_ps": 15, "percent_of_heat": 2.8}, {"branch": 1, "at": "q = (1/9, 0, 1/5)", "equivalent_wavevectors": 8, "frequency_cm-1": 28, "speed_km_per_s": 3.0, "lifetime_ps": 17, "percent_of_heat": 2.7}, {"branch": 3, "at": "q = (0, 0, 1/5)", "equivalent_wavevectors": 2, "frequency_cm-1": 35, "speed_km_per_s": 5.6, "lifetime_ps": 20, "percent_of_heat": 2.7}, {"branch": 1, "at": "q = (1/9, 0, 0)", "equivalent_wavevectors": 4, "frequency_cm-1": 22, "speed_km_per_s": 2.9, "lifetime_ps": 20, "percent_of_heat": 1.9}], "heat_capacity_weighted_anharmonic_linewidth_percent_of_frequency": 3.9, "cubic_forces_at_classical_thermal_displacements_percent_of_harmonic": 20, "four_phonon_percent_of_heat_carrying_phonons_scattering": 6, "tunnelling_percent_of_conductivity": 17}, "structure": {"origin_choice": 2, "cell": {"a": 4.97, "c": 10.991}, "sites": [["Lu", "4a", 0, 0.25, 0.125], ["V", "4b", 0, 0.25, 0.625], ["O", "16f", 0.1502, 0.006, 0.2938]], "relaxed_in": "r²SCAN", "starting_structure": "a calculated one from the Materials Project"}, "ground_state": {"method": "r²SCAN", "program": "dft", "energy_above_hull_meV_per_atom": 21, "magnetic_order": "none"}, "notes_on_the_results": {"notes": ["The conductivity would be 6% higher without four-phonon scattering, and unchanged in the relaxation-time approximation.", "Our own correction for the longest sound waves, which phono3py's mesh samples poorly, gives 11% of the conductivity.", "Tunnelling isn't calculated again for the mean values without four-phonon scattering, with one isotope of each element and in grains, but is held at 0.58 W/(m K).", "By the fitted force constants, the lowest optical mode at Γ is 114 cm⁻¹, moving the atoms mostly perpendicular to c, with 96% of its kinetic energy on Lu; and the lowest mode of the waves that double the cell, at the zone-boundary point q = (0, 0, 1), is 75 cm⁻¹, moving the atoms mostly perpendicular to c, with 75% of its kinetic energy on Lu, 13% on V and 12% on O.", "A separate calculation of its harmonic spectrum, by frozen waves, found no imaginary mode at its own wavevectors.", "The remaining notes are on the crystal's structure and ground state.", "The crystal's relaxation began in space group C2/c with 12 atoms in the primitive cell, and ended within 0.03 Å of the higher symmetry of space group I4_1/a.", "The crystal lies 21 meV per atom above another structure of this formula, a measured one (COD 9013518) in space group I4_1/amd."]}, "run_times": {"this_property": ["Drawing of randomly displaced supercells: 2 s on 4 vCPUs (Intel Xeon).", "r²SCAN single point, 24 runs (60 atoms): from 11 s (2×2×2 k-mesh) to 17 s (12 k-points) on 16 vCPUs (AMD EPYC), summing to 5.5 min.", "r²SCAN single point, 98 runs: from 15 s (36 atoms, 2×2×2 k-mesh) to 40 s (48 atoms, 2×2×2 k-mesh) on 4 vCPUs (AMD EPYC), summing to 40 min.", "r²SCAN DFPT permittivity and Born charges with their ground state (12 atoms, 128 k-points, further k-points of its own for the field's response): 8 s on 16 vCPUs (AMD EPYC).", "phono3py and FourPhonon, phonon Boltzmann transport with three-phonon scattering and randomly sampled four-phonon processes, after a fit of force constants to given forces (12 atoms, 810 three-phonon q-points): 3.9 min on 16 vCPUs (AMD EPYC).", "Together these used 5.2 vCPU-hours."]}}